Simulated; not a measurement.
{"material": "amorphous Zn₆₂W₂₀Ge₁₈ oxide", "nominal_atomic_percent": {"Ge": 6.98, "O": 61.24, "W": 7.75, "Zn": 24.03}, "how_its_cells_were_made": "The learned potential PET-MAD-S 1.6 cooled 6 melts of about 101 atoms (starting temperature 2200 to 2700 K) at 47 to 59 K/ps, with its pressure corrected to DFT's, to 45% of their starting temperature, and then to 300 K in a few ps. VASP, in r²SCAN+rVV10 without spin, then relaxed each glass's atoms and volume at 0 K. Springs kept the hot anions from pairing. So fast a quench leaves more disorder than a real glass has, and the composition may really crystallise or unmix.", "cell": "Number 1 of 6. One cell's values scatter about the glass's.", "atoms_in_the_cell": {"Ge": 7, "O": 62, "W": 8, "Zn": 24}, "structure": {"method": "A learned potential's quench, last relaxed in r²SCAN+rVV10 by our DFT code.", "cubic_cell_side_angstrom": 10.885, "positions_angstrom": {"Ge": [[8.41, 0.64, 2.53], [9.95, 6.54, 3.16], [3.96, 1.21, 0.85], [6.49, 4.58, 3.6], [1.18, 2.7, 1.22], [3.24, 0.72, 8.52], [2.33, 3.43, 4.26]], "O": [[8.84, 2.62, 9.03], [1.75, 6.51, 9.11], [5.92, 3.4, 9.48], [2.48, 7.62, 6.35], [9.67, 5.36, 9.67], [4.38, 8.57, 1.03], [1.81, 6.79, 0.99], [5.65, 0.69, 5.64], [5.9, 8.74, 3.28], [10.49, 2.67, 0.47], [4.48, 5.22, 0.0], [10.82, 8.69, 7.48], [1.63, 1.05, 9.0], [3.74, 9.97, 4.41], [5.1, 6.43, 7.51], [9.23, 10.02, 2.99], [2.05, 4.07, 0.62], [1.11, 2.85, 5.47], [9.45, 5.58, 1.76], [9.27, 2.1, 2.92], [7.68, 6.7, 7.22], [8.62, 7.32, 3.99], [10.33, 7.83, 10.41], [3.54, 7.39, 3.49], [5.91, 5.86, 4.68], [5.91, 5.09, 2.03], [8.18, 4.62, 4.15], [2.12, 9.36, 2.43], [7.71, 8.77, 8.87], [4.54, 0.11, 2.1], [5.86, 3.04, 4.07], [10.62, 7.98, 2.27], [7.14, 0.46, 3.75], [3.36, 4.21, 5.63], [0.42, 8.73, 4.61], [4.79, 2.72, 1.11], [5.35, 8.0, 9.49], [0.41, 5.89, 3.99], [0.58, 0.32, 3.73], [0.76, 3.66, 8.5], [1.02, 3.02, 2.94], [2.01, 9.16, 10.17], [7.05, 5.83, 10.44], [7.73, 8.13, 0.92], [5.97, 8.88, 6.59], [7.56, 3.42, 0.83], [1.77, 10.51, 6.26], [2.21, 1.28, 1.0], [3.76, 10.01, 8.02], [9.4, 4.47, 6.92], [8.01, 0.44, 0.84], [8.76, 1.75, 5.59], [3.34, 4.55, 8.18], [8.48, 9.82, 5.93], [4.24, 0.51, 10.12], [2.99, 4.81, 3.26], [6.43, 3.4, 6.83], [3.69, 1.94, 7.36], [0.09, 10.47, 1.03], [9.66, 10.61, 9.54], [7.33, 0.59, 7.62], [3.39, 1.98, 4.13]], "W": [[9.92, 4.03, 8.55], [1.16, 8.85, 6.2], [7.54, 0.43, 5.82], [6.19, 4.36, 0.14], [0.36, 9.72, 2.61], [4.2, 8.97, 2.85], [1.19, 7.57, 10.43], [6.41, 7.79, 7.9]], "Zn": [[5.25, 4.52, 7.85], [9.25, 3.68, 1.8], [2.71, 4.62, 9.89], [8.86, 6.57, 0.18], [9.24, 1.4, 10.53], [10.61, 2.06, 4.34], [9.16, 9.64, 7.91], [0.67, 10.73, 10.04], [1.86, 6.43, 2.9], [2.17, 3.27, 7.14], [5.97, 7.52, 0.37], [5.3, 1.27, 3.49], [3.14, 6.39, 7.64], [8.05, 3.6, 5.78], [4.48, 10.09, 6.23], [2.33, 0.47, 4.54], [8.43, 9.54, 10.67], [7.81, 8.63, 2.83], [6.97, 2.28, 8.36], [4.07, 9.35, 9.99], [7.66, 6.45, 5.35], [3.78, 4.38, 1.63], [4.82, 2.65, 5.81], [4.02, 5.84, 4.73]]}}, "density": {"method": "The volume that VASP's r²SCAN+rVV10 gave after the learned potential's quench.", "known_error": "It was 4% from the measured density (root mean square) in 45 oxide glasses and dense films.", "g_per_cm3": 5.85}, "thermal_conductivity": {"method": "Calculated by the harmonic theory of Allen and Feldman, in r²SCAN+rVV10 without spin, by our plane-wave PAW DFT code. That relaxed the cell's atoms again at its volume, to 0.003 eV/Å, and found its force constants by perturbation theory, at 500 eV and Γ. They were interpolated to 4×4×4 wavevectors, with the long-ranged forces of the Born charges. A mode's diffusivity sums its couplings to the others by the heat flux, and we gave that sum's delta function a Gaussian's standard deviation of 0.97 meV, which is four spacings of the lower half of the modes. The modes have Bose–Einstein statistics, and the structure is frozen at every temperature. Anharmonicity, the long free paths of sound waves, any electrons' heat and a film's interfaces are left out.", "known_error": "It usually reads low, and it failed its check on films. For about 55 bulk oxide glasses at room temperature, it gave a median 0.8 of the measured value, and 0.65 to 1.1 for eight in ten. About a quarter of those were measured as diffusivities, which we multiplied by our own heat capacities. For 19 oxide and nitride films the median was 0.8 too, but that range was 0.5 to 1.6, and it predicted the changes between one laboratory's films no better than assuming none. In–Zn and In–Ga–Zn oxides read 0.45 to 0.75, and no oxide of Hf or Zr could be checked. Other temperatures are nearly unchecked, and the cold values can be much lower still, as Si₃N₄'s was at 100 K.", "at_300_k_w_per_m_k": 0.646, "along_x_y_and_z_at_300_k_w_per_m_k": [0.643, 0.617, 0.679], "by_temperature_w_per_m_k": {"100 K": 0.395, "150 K": 0.499, "200 K": 0.566, "250 K": 0.613, "300 K": 0.646, "400 K": 0.689, "500 K": 0.714, "600 K": 0.729}}, "dielectric_response": {"method": "Perturbation theory in r²SCAN+rVV10 by our DFT code, on a shifted 2×2×2 mesh, with the ions' part from the harmonic modes at Γ. One soft mode can dominate that part in a cell.", "known_error": "These weren't themselves checked against measurements. In 356 oxide cells both constants were a median 2% above those of a method in VASP, whose static constant erred by about 25% against measured oxides. That one was 1.6 to 1.8 times too high for five of nine films with much La or Zr, and only 0.4 to 0.6 of the four highest measured constants, those of Nb₂O₅, SrTa₂O₆, LaLuO₃ and a bismuth borate.", "electronic_dielectric_constant": 3.79, "static_dielectric_constant": 12.5, "mean_born_charges_e": {"Ge": 3.39, "O": -1.93, "W": 5.12, "Zn": 2.29}}, "run_times": ["r²SCAN+rVV10 relaxation, perturbation theory with a field and Allen–Feldman sums in our DFT code (101 atoms): 592 s on 16 vCPUs (AMD EPYC)."]}